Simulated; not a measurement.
{"formula": "FrTe2O6", "space_group": "R-3m", "property": "spin–orbit splittings at the band edges", "method": {"name": "r²SCAN with spin–orbit coupling", "program": "dft", "known_error": "In our tests on 11 semiconductors with no atom heavier than tellurium, r²SCAN's split-off energies were typically 5% under the measured ones (in Carrier and Wei, arXiv:cond-mat/0403409), while its gaps are usually too narrow, and its spin splittings have had only one test against measurement (Sakano et al., arXiv:1205.3005)."}, "notes": ["The bands, and so the gap, were made self-consistent with spin–orbit coupling, with no atom moved.", "The crystal has an inversion, which with time reversal keeps every level twofold, so no band's spins are split.", "Coordinates of k are in the reciprocal axes of the conventional cell.", "The remaining notes are on the crystal's structure and ground state.", "Nearly all the compounds of Fr from which the hull is built are copies of like elements' compounds, so a missing competing phase is likelier than usual."], "values": {"r²SCAN_gap_without_the_coupling_eV": 0.93, "r²SCAN_gap_with_the_coupling_eV": 0.93, "valence_top_at": "near k = (0.15, 0.15, 1.5)", "conduction_bottom_at": "zone-boundary point k = (0, 0, 1.5)", "valence_spin_splitting_meV": 0, "valence_spin_splitting_coefficient_α_eV_Å": 0, "conduction_spin_splitting_meV": 0, "conduction_spin_splitting_coefficient_α_eV_Å": 0}, "structure": {"cell": {"a": 7.333, "c": 18.436}, "sites": [["Fr", "6c", 0, 0, 0.3767], ["Te", "3a", 0, 0, 0], ["Te", "9d", 0.5, 0, 0.5], ["O", "18h", 0.1294, 0.8706, 0.1853], ["O", "18h", 0.1353, 0.8647, 0.9344]], "relaxed_in": "r²SCAN", "starting_structure": "a guess, made by putting other elements into another crystal's structure, with its cell estimated from like compounds, by learned potentials and a fit to DFT's volumes"}, "ground_state": {"method": "r²SCAN", "program": "dft", "energy_above_hull_meV_per_atom": 0, "magnetic_order": "none"}, "notes_on_the_results": {"notes": ["Without the coupling, neither edge is a threefold level that lies clear of the other bands, so no split-off energy is given.", "The remaining notes are on the crystal's structure and ground state.", "At its size, the gap in r²SCAN is typically 20 to 40% too narrow, by our tests, and can be under half the real one."]}, "run_times": {"this_property": ["r²SCAN+SOC single point with band energies (18 atoms, 50 k-points, with a search for the band edges over many further k-points): 7.2 min on 16 vCPUs (Intel Xeon)."]}}